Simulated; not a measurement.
{"formula": "Sr4Ca4Co5Fe3O24", "space_group": "P1", "property": "orbital make-up of the electronic states", "method": {"name": "r²SCAN+U (U = 2.3 eV on Co and 2.5 eV on Fe), with Löwdin's projections of the states", "program": "our DFT code", "known_error": "In our tests on eleven compounds of Cr to Ni, VASP's U, which acts on other orbitals than our DFT code's, gave the d states 1 to 9 points more of the valence edge, in one made the lowest empty state another band's, and moved the d states' centre up by up to 0.4 eV and the anion's p down by up to 0.6 in the five where those were compared, while another choice of orbitals often changes a share by 10 to 60% of itself."}, "notes": ["Our DFT code projects the states on free atoms' orbitals, made orthogonal by Löwdin's method, and our own script averages over energy, so counts and shares are approximate.", "A shell's centre is the mean energy of the middle 80% of its filled states, over all its element's atoms, and its marks are the means around their 10% and 90% points. Its count includes its share of the bonds, so a formally empty shell has one too.", "What a shell has below the lowest energy that is counted, as in the 2s bands of N, O and F, is left out, so its count can be short.", "Energies are from the Fermi level, and states are counted down to −12 eV. A shell may have gaps between its marks, so its centre is a mean and needn't be a level. Weight in a distant band can pull a mark far out, and the centre too.", "The U lowers the filled states of the shell that it acts on and raises the empty ones, so these figures depend on its size.", "Densities of states are of both spins, and are converged to about 5%, except beside narrow peaks and in dips. Those at the Fermi level are averaged over about 0.1 eV, so beside a steep edge they take in its tail.", "The rest of the states lies in shells that aren't named, such as most elements' outer s, or in no orbital, as between the atoms. Most metals' empty p shells aren't projected on, so their neighbours' counts and shares take in part of that weight.", "The empty d shells of Sr and Ca are projected on for the shares, and not for the counts.", "The d shells of Sr and Ca are wide enough to take in part of the neighbours' states, so their weight at the Fermi level can be too high.", "The remaining notes are on the crystal's structure and ground state.", "r²SCAN+U can choose the wrong magnetic order, or give one to a crystal that really has none."], "caution": "The crystal's structure or ground state is in some doubt; see the notes after the results.", "values": {"filled_shells": {"Co 3d": {"electrons_per_atom": 6.8, "centre_eV": -5.11, "lower_mark_eV": -7.2, "upper_mark_eV": -1.7}, "Fe 3d": {"electrons_per_atom": 5.6, "centre_eV": -5.93, "lower_mark_eV": -7.3, "upper_mark_eV": -2.3}, "O 2p": {"electrons_per_atom": 5.1, "centre_eV": -2.7, "lower_mark_eV": -5.7, "upper_mark_eV": -0.9}}, "states_at_the_fermi_level_per_eV_per_atom": 0.1, "mean_states_per_eV_per_atom_in_ranges_from_the_fermi_level": {"−1.5 to 0 eV": 0.66, "−0.3 to 0 eV": 0.093, "0 to 0.3 eV": 0.11, "0 to 1.5 eV": 0.28}, "shares_at_the_fermi_level_percent": {"O 2p": 73, "Co 3d": 14, "Fe 3d": 7, "the rest": 5}, "states_at_the_fermi_level_per_eV_per_atom_of_its_element": {"Sr 4d": 0.003, "Ca 3d": 0.005, "Co 3d": 0.11, "Fe 3d": 0.098, "O 2p": 0.12}}, "structure": {"cell": {"a": 7.595, "b": 7.602, "c": 7.672, "alpha": 89.85, "beta": 90.08, "gamma": 90.21}, "sites": [["Sr", "1a", 0, 0, 0], ["Sr", "1a", 0.0016, 0.4947, 0.0065], ["Sr", "1a", -0.0003, 0.4994, 0.5112], ["Sr", "1a", 0.4987, 1.011, 0.4915], ["Ca", "1a", 0.5026, 0.0152, -0.0197], ["Ca", "1a", 0.5002, 0.5051, -0.0064], ["Ca", "1a", 0.5011, 0.5101, 0.4915], ["Ca", "1a", 0.9987, 0.0021, 0.5046], ["Co", "1a", 0.2508, 0.7556, 0.2487], ["Co", "1a", 0.2527, 0.254, 0.7488], ["Co", "1a", 0.253, 0.7528, 0.7485], ["Co", "1a", 0.7479, 0.2543, 0.7487], ["Co", "1a", 0.7482, 0.7532, 0.7483], ["Fe", "1a", 0.2528, 0.2536, 0.2497], ["Fe", "1a", 0.7463, 0.7547, 0.2481], ["Fe", "1a", 0.7477, 0.2533, 0.2493], ["O", "1a", -0.0001, 0.2261, 0.7125], ["O", "1a", 0.0153, 0.7272, 0.2466], ["O", "1a", 0.2537, 0.7383, 0.5172], ["O", "1a", 0.2735, 0.0196, 0.7362], ["O", "1a", 0.2143, 1.009, 0.2805], ["O", "1a", 0.2861, 0.2809, 0.4918], ["O", "1a", 0.2567, 0.7684, 0.9792], ["O", "1a", 0.2898, 0.5002, 0.2271], ["O", "1a", 0.2275, 0.2343, 1.0084], ["O", "1a", 0.2321, 0.4872, 0.7664], ["O", "1a", 0.4838, 0.7858, 0.2456], ["O", "1a", 0.5006, 0.2748, 0.7929], ["O", "1a", 0.5006, 0.2142, 0.2175], ["O", "1a", 0.5128, 0.7268, 0.7476], ["O", "1a", 0.7728, 0.2333, 0.0085], ["O", "1a", 0.7142, 0.5051, 0.2246], ["O", "1a", 0.7407, 0.7767, 0.0075], ["O", "1a", 0.7701, 0.4868, 0.7671], ["O", "1a", 0.7146, 0.2806, 0.4907], ["O", "1a", 0.7256, 0.0194, 0.7353], ["O", "1a", 0.744, 0.731, 0.4884], ["O", "1a", 0.7816, 1.0028, 0.2789], ["O", "1a", 0.9863, 0.7738, 0.7438], ["O", "1a", 0.9992, 0.2819, 0.2731]], "relaxed_in": "r²SCAN+U (U = 2.3 eV on Co and 2.5 eV on Fe)", "starting_structure": "a calculated one from the Materials Project"}, "ground_state": {"method": "r²SCAN+U", "program": "our DFT code", "energy_above_hull_meV_per_atom": 73, "magnetic_order": "ferromagnetic"}, "notes_on_the_results": {"notes": ["Within 1.5 eV of the Fermi level the density of states, per eV and atom and averaged over about 0.1 eV, is highest (1.07) at −1.35 eV. Within 1.5 eV of the Fermi level it is lowest (0.094) at −0.15 eV.", "The remaining notes are on the crystal's structure and ground state.", "Started from a learned potential's guess instead, DFT relaxes the crystal into another form, with space group P1 and 11.07 Å³ per atom, which is 4 meV per atom lower.", "The electrons with a U may settle in several states, and this is the lowest that a search found in this cell.", "The crystal comes out as a metal with its U, which suits insulators: a U favours moments, and an order of charges or orbitals that would open a gap can be missed."]}, "run_times": {"this_property": ["Our DFT code, r²SCAN+U single point with density of states, 2 runs (40 atoms, 5×5×5 k-mesh, 9×9×9 k-mesh for the density of states, spin-polarised): 28 to 30 min each on 16 vCPUs (AMD EPYC).", "Of these, the runs added for the analysis of the shells (methods run: r²SCAN+U) used 7.5 vCPU-hours.", "Of these, the runs added for the analysis of the Fermi level (methods run: r²SCAN+U) used 7.9 vCPU-hours.", "A calculation may also rest on runs that weren't added for it."]}}